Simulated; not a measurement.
{"formula": "Sr3AsN", "space_group": "Pm-3m", "property": "electric field gradients and quadrupole couplings", "method": {"name": "r²SCAN+rVV10", "program": "dft", "known_error": "In our tests on 74 crystals, 83 quadrupole couplings of various elements lay typically 10% from the measured ones, and within 25% four times in five, though small ones can be far off."}, "notes": ["The gradients are for atoms at rest. Vzz is the tensor's principal value of largest size. A coupling is the size of eQVzz/h, for the isotope's tabulated quadrupole moment Q (Stone, IAEA, INDC(NDS)-0833, 2021)."], "caution": "The crystal's structure or ground state is in some doubt; see the notes after the results.", "structure": {"cell": {"a": 5.065}, "sites": [["Sr", "3c", 0, 0.5, 0.5], ["As", "1a", 0, 0, 0], ["N", "1b", 0.5, 0.5, 0.5]], "relaxed_in": "r²SCAN+rVV10", "starting_structure": "a calculated one from the Materials Project"}, "values": {"sites": {"Sr": {"Vzz_1e21_V_per_m2": -23.1, "asymmetry": 0.0, "Vzz_axis": "along ⟨100⟩ (towards a neighbouring N)", "isotope": "87Sr", "quadrupole_coupling_size_MHz": 171, "highest_NQR_line_MHz": 28.4}, "As": {"Vzz_1e21_V_per_m2": 0.0}, "N": {"Vzz_1e21_V_per_m2": 0.0}}}, "ground_state": {"method": "r²SCAN+rVV10", "program": "dft", "energy_above_hull_meV_per_atom": 27, "magnetic_order": "none"}, "notes_on_the_results": {"notes": ["Among the atoms of Sr, Vzz lies along 3 different directions.", "The remaining notes are on the crystal's structure and ground state.", "The crystal lies 27 meV per atom above another structure of this formula, one built by analogy with a form of Ca₃AsN, in space group Pnma.", "At its size, the gap in r²SCAN+rVV10 is typically 20 to 40% too narrow, by our tests, and can be under half the real one."]}, "run_times": {"this_property": ["r²SCAN+rVV10 single point with electric field gradients (5 atoms, 500 k-points): 8 s on 4 vCPUs (AMD EPYC)."]}}